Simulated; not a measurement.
{"material": "amorphous B₄₇N₄₆C₇ at 3.114 g/cm³", "nominal_atomic_percent": {"B": 47.0, "C": 7.0, "N": 46.0}, "how_its_cells_were_made": "Learned potentials (NEPs) cooled 6 melts of about 100 atoms (starting temperature 5300 to 6400 K) at 52 to 740 K/ps, at the stated density. Of several coolings of each, the amorphous one of lowest energy was annealed by the learned potential PET-MAD. The amorphous ones were 6 from NEP89. VASP, in r²SCAN+rVV10 without spin, then relaxed each glass's atoms at 0 K. Springs hindered gas molecules from forming while it was hot. The density is an input. So fast a quench leaves far more dangling bonds than a real film has, and the composition may really crystallise or unmix.", "cell": "Number 6 of 6. One cell's values scatter about the glass's.", "atoms_in_the_cell": {"B": 48, "C": 7, "N": 46}, "structure": {"method": "A learned potential's quench, last relaxed in r²SCAN+rVV10 by our DFT code.", "cubic_cell_side_angstrom": 8.729, "positions_angstrom": {"B": [[5.8, 5.53, 8.23], [1.28, 2.01, 7.53], [5.48, 3.53, 4.61], [0.58, 8.62, 6.31], [5.43, 7.8, 4.97], [4.18, 7.11, 0.86], [2.94, 1.03, 1.68], [8.58, 5.09, 3.5], [0.1, 6.91, 8.31], [4.07, 5.05, 8.21], [7.95, 0.8, 7.94], [7.2, 1.1, 1.69], [4.67, 2.65, 0.76], [5.6, 5.63, 3.29], [6.63, 7.67, 0.33], [4.94, 1.12, 3.51], [3.11, 7.07, 5.58], [1.52, 2.89, 3.18], [7.62, 4.73, 6.85], [2.42, 0.27, 3.86], [7.9, 2.78, 3.19], [2.91, 3.45, 6.75], [0.86, 0.93, 1.1], [3.75, 7.62, 3.24], [6.04, 1.35, 7.79], [5.8, 5.81, 5.71], [2.93, 3.16, 0.7], [3.62, 5.38, 1.71], [7.95, 7.29, 4.56], [4.88, 3.46, 2.17], [5.36, 0.38, 1.18], [7.18, 2.31, 5.86], [3.52, 3.11, 4.26], [7.36, 7.16, 6.86], [5.37, 3.67, 6.99], [6.06, 7.83, 2.68], [7.67, 5.49, 1.25], [4.75, 1.43, 5.84], [8.65, 3.03, 0.79], [1.92, 7.43, 1.42], [2.09, 1.53, 5.43], [0.94, 5.75, 6.08], [1.47, 5.13, 0.47], [6.38, 3.43, 0.76], [3.68, 1.28, 8.12], [2.27, 5.28, 3.37], [4.81, 7.64, 7.27], [2.45, 6.86, 7.82]], "C": [[1.08, 6.14, 3.36], [7.45, 7.23, 3.04], [0.66, 3.28, 6.66], [3.21, 6.81, 2.0], [0.03, 1.01, 4.37], [8.47, 7.74, 2.14], [1.37, 1.48, 4.06]], "N": [[3.29, 2.38, 5.52], [5.48, 7.58, 1.26], [1.53, 4.22, 6.45], [2.08, 6.68, 6.47], [4.79, 2.74, 3.51], [0.28, 1.78, 8.66], [0.28, 6.06, 4.66], [8.09, 3.5, 6.33], [7.34, 5.73, 2.79], [5.67, 2.78, 8.3], [4.57, 6.98, 5.94], [6.19, 4.92, 6.89], [3.74, 7.26, 8.23], [0.98, 7.28, 2.54], [8.42, 5.92, 7.08], [2.01, 0.11, 0.95], [5.97, 0.67, 2.5], [8.5, 8.14, 7.45], [6.79, 7.06, 5.49], [3.55, 0.52, 2.96], [5.16, 0.53, 4.82], [6.62, 4.83, 0.53], [2.1, 2.41, 1.78], [6.17, 7.09, 7.82], [8.7, 8.54, 5.01], [4.79, 4.89, 2.29], [7.91, 6.95, 0.77], [2.81, 7.76, 4.41], [2.9, 4.67, 0.57], [5.15, 7.14, 3.6], [6.72, 0.54, 0.25], [7.45, 2.62, 1.67], [4.21, 1.19, 0.77], [2.57, 4.01, 3.75], [8.48, 0.42, 1.93], [7.15, 1.29, 6.86], [4.67, 0.73, 7.2], [5.63, 4.9, 4.55], [0.3, 4.43, 0.8], [1.56, 0.87, 6.58], [1.45, 6.56, 0.11], [0.18, 3.69, 3.39], [2.7, 2.44, 8.0], [4.0, 4.3, 7.02], [5.68, 2.76, 5.81], [7.66, 1.81, 4.29]]}}, "density": {"method": "It's an input.", "g_per_cm3": 3.11}, "pressure": {"method": "The static pressure at that density, in r²SCAN+rVV10 by our DFT code.", "known_error": "It was within 1.5 GPa of VASP's in 19 films. It depends on the quench, and isn't a prediction of a deposited film's stress.", "caution": "Some of these results are doubtful; see the notes after them.", "gpa": 13.0, "notes_on_the_results": {"caution": ["At this density the quenched network is strongly compressed, so the values below aren't those of a film that is free of stress."]}}, "thermal_conductivity": {"method": "Calculated by the harmonic theory of Allen and Feldman, in r²SCAN+rVV10 without spin, by our plane-wave PAW DFT code. That relaxed the cell's atoms again at its volume, to 0.003 eV/Å, and found its force constants by perturbation theory, at 500 eV and the k-point (¼, ¼, ¼). They were interpolated to 4×4×4 wavevectors, with the long-ranged forces of the Born charges. A mode's diffusivity sums its couplings to the others by the heat flux, and we gave that sum's delta function a Gaussian's standard deviation of 2.6 meV, which is four spacings of the lower half of the modes. The modes have Bose–Einstein statistics, and the structure is frozen at every temperature. Anharmonicity, the long free paths of sound waves, any electrons' heat and a film's interfaces are left out.", "known_error": "It failed its check, and can read far too low. For 17 films of silicon nitride, silicon and carbon at room temperature, it gave a median 0.7 of the measured value, and 0.4 to 1.0 for eight in ten. It told them apart no better than one constant does. Hydrogenated silicon came out at a third of the measured value, and a bulk diamond-like carbon at under a tenth. Three carbon films read 0.8 to 1.5 at room temperature, and 0.4 to 0.9 at 100 K.", "cautions": ["Some of these results are doubtful; see the notes after them."], "at_300_k_w_per_m_k": 2.12, "along_x_y_and_z_at_300_k_w_per_m_k": [2.18, 2.03, 2.15], "by_temperature_w_per_m_k": {"100 K": 0.48, "150 K": 0.908, "200 K": 1.36, "250 K": 1.77, "300 K": 2.12, "400 K": 2.65, "500 K": 3.01, "600 K": 3.25}, "notes_on_the_results": {"cautions": ["In this cell, the Bragg reflections are near or over our limit for a glass, so there may be some crystalline order.", "In this cell, some interpolated modes away from Γ are imaginary, and are left out.", "In this cell, halving or doubling the Gaussian changes the value at 300 K by 12%.", "In this cell, halving or doubling the Gaussian changes the value at 100 K by 40%."]}}, "dielectric_response": {"method": "Perturbation theory in r²SCAN+rVV10 by our DFT code, on a shifted 2×2×2 mesh, with the ions' part from the harmonic modes at Γ. One soft mode can dominate that part in a cell.", "known_error": "These weren't checked against measurements, and defect levels in a quenched cell's gap can inflate them. In 16 cells the electronic constant was a median 7% above that of a method in VASP, and the static one 11%.", "electronic_dielectric_constant": 5.57, "static_dielectric_constant": 20.5, "mean_born_charges_e": {"B": 2.09, "C": 0.02, "N": -2.18}}, "run_times": ["r²SCAN+rVV10 relaxation, perturbation theory with a field and Allen–Feldman sums in our DFT code (101 atoms): 329 s on 16 vCPUs (AMD EPYC)."]}